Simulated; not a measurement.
{"formula": "PuPO4", "space_group": "P2_1/c", "property": "Bader charges", "method": {"name": "r²SCAN+U (U = 1 eV on Pu), with Bader's analysis of the density", "program": "our DFT code", "known_error": "In our tests on over 100 crystals, our DFT code's and VASP's mean charges of an element differed by 0.01 e in the median, and by about 0.3 e at most, in perchlorates, where our DFT code's match a calculation with all the electrons."}, "notes": ["A Bader charge is not an oxidation state: in a salt it's usually smaller, and in an alloy it also counts how the atoms share the space.", "Our own script averages the atoms' charges, and gives any maximum of the density on a bond between two like atoms of a non-metal or metalloid to those atoms.", "The values leave out spin–orbit coupling.", "The remaining notes are on the crystal's structure and ground state.", "With spin–orbit coupling a gap in r²SCAN+U is usually too narrow, so it needn't be nearer the real one than the gap without.", "r²SCAN+U can choose the wrong magnetic order, or give one to a crystal that really has none."], "caution": "The crystal's structure or ground state is in some doubt; see the notes after the results.", "structure": {"cell": {"a": 6.433, "b": 7.029, "c": 8.143, "beta": 126.35}, "sites": [["Pu", "4e", 0.1838, 0.1654, 0.286], ["P", "4e", 0.3053, 0.6654, 0.1914], ["O", "4e", 0.1121, 0.6671, 0.6124], ["O", "4e", 0.1926, 0.509, 0.2498], ["O", "4e", 0.3306, 0.6062, 0.0218], ["O", "4e", 0.4176, 0.2187, 0.1313]], "relaxed_in": "r²SCAN+U (U = 1 eV on Pu)", "starting_structure": "a calculated one from the Materials Project"}, "values": {"mean_charges_e": {"Pu": 2.29, "P": 3.87, "O": -1.54}, "mean_basin_volumes_Å3": {"Pu": 17.3, "P": 2.7, "O": 13.5}}, "ground_state": {"method": "r²SCAN+U", "program": "our DFT code", "energy_above_hull_meV_per_atom": 0, "magnetic_order": "antiferromagnetic", "kind_of_order_is_decided_in_this_method": false}, "notes_on_the_results": {"notes": ["The remaining notes are on the crystal's structure and ground state.", "The ground state's moments on plutonium are the spins alone, without the orbital moments that spin–orbit coupling brings. The real moments on plutonium, and their order, may be quite different, or they may vanish.", "The magnetic order is undecided, since the lowest states are too close to rank with confidence."]}, "run_times": {"this_property": ["Our DFT code, r²SCAN+U single point with Bader charges (24 atoms, 126 k-points, spin-polarised): 93 s on 16 vCPUs (AMD EPYC)."]}}